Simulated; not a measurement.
{"formula": "Sr2CaBN3", "space_group": "P4/mmm", "property": "relaxed structure and formation energy", "method": {"name": "r²SCAN", "program": "dft", "known_error": "On compounds other than oxides and halides in our tests, it missed measured formation enthalpies by 0.06 eV per atom and volumes by 1.6% on average. Its competing phases and elements may have used one too. Put on one zero, their energies agreed within 0.13 meV per atom in nine of ten, but about one magnetic run in fifty ended in another state."}, "notes": ["A learned potential took the relaxation's first steps, and DFT finished it. No distortion of lower symmetry was looked for, except any that an order of spins or orbitals brings, so the crystal may be unstable against one.", "The hull is built from a list of measured and predicted phases of these elements, in the same method. Most of those were relaxed by a learned potential and then loosely by DFT, which in a few left the potential's cell as it was.", "A label such as N1 counts that element's sites, in the structure's order.", "The formation energy is relative to fcc Sr (ferromagnetic in r²SCAN, unlike the real metal; the moments lower that metal by about 8 meV per Sr atom), fcc Ca, α-rhombohedral B and N₂ molecules.", "Our list of phases has no other structure of this formula, so none was compared.", "The gap in r²SCAN is typically 20 to 30% too narrow, by our tests."], "structure": {"cell": {"a": 3.716, "c": 8.379}, "sites": [["Sr", "2g", 0, 0, 0.2849], ["Ca", "1c", 0.5, 0.5, 0], ["B", "1d", 0.5, 0.5, 0.5], ["N", "1a", 0, 0, 0], ["N", "2h", 0.5, 0.5, 0.3392]], "relaxed_in": "r²SCAN", "before_relaxation": {"source": "a calculated one, made by putting other elements into a structure from the Materials Project or the Crystallography Open Database and relaxing it with the learned potential PET-OMat", "space_group": "P4/mmm", "cell": {"a": 3.748, "c": 8.359}, "sites": [["Sr", "2g", 0, 0, 0.2859], ["Ca", "1c", 0.5, 0.5, 0], ["B", "1d", 0.5, 0.5, 0.5], ["N", "1a", 0, 0, 0], ["N", "2h", 0.5, 0.5, 0.3376]]}}, "values": {"formation_energy_eV_per_atom": -1.144, "energy_above_hull_meV_per_atom": 18, "cohesive_energy_eV_per_atom": 4.89, "band_gap_eV": 1.24, "gap_is_direct": false, "least_direct_gap_eV": 1.25, "density_g_per_cm3": 3.85, "volume_Å3_per_atom": 16.53, "magnetic_order": "none", "dimensions_of_bonding": 3, "is_polar": false, "nearest_neighbours_Å": {"B–N": 1.35, "Sr–N": 2.39, "Ca–N": 2.63}, "neighbours": {"Sr": "5 N (1 at 2.39 and 4 at 2.67 Å) [SrN₅ square pyramid]", "Ca": "6 N (4 at 2.63 and 2 at 2.84 Å) [CaN₆ octahedron]", "B": "2 N at 1.35 Å (180° apart)", "N1": "2 Sr at 2.39 Å (180° apart) and 4 Ca at 2.63 Å", "N2": "1 B at 1.35 Å, 4 Sr at 2.67 Å and 1 Ca at 2.84 Å"}, "shortest_distances_of_other_pairs_Å": {"Sr–Ca": 3.55, "Sr–Sr": 3.6, "Ca–Ca": 3.72}, "lowest_mixture_of_other_formulas": [{"formula": "Sr3BN3", "space_group": "P4/mmm", "share_of_atoms": 0.667, "formation_energy_eV_per_atom": -1.109, "structure_is_by_analogy": true}, {"formula": "Ca3BN3", "space_group": "P4/mmm", "share_of_atoms": 0.333, "formation_energy_eV_per_atom": -1.268, "structure_is_from": "the Materials Project"}], "energy_above_that_mixture_meV_per_atom": 18}, "notes_on_the_results": {"notes": ["Through its 5 N, Sr shares edges with 4 Sr and 4 Ca, and corners with 5 Sr (Sr–N–Sr 160 to 180°). Through its 6 N, Ca shares edges with 8 Sr and 4 Ca, and corners with 4 Ca (Ca–N–Ca 180°). That count leaves out B.", "No moments survive from a start with parallel spins.", "The band gap is indirect, from Z to Γ. The least direct gap lies at Γ."]}, "run_times": {"relaxation_and_ground_state": ["r²SCAN single point, 2 runs (7 atoms): 5 s (72 k-points, spin-polarised) and 5 s (294 k-points) on 4 vCPUs (AMD EPYC).", "r²SCAN relaxation (7 atoms, 72 k-points, 5 steps): 9 s on 4 vCPUs (Intel Xeon).", "r²SCAN single point with band energies, 6 runs (7 atoms, 72 k-points): from 5 s (bands at 13 k-points) to 10 s (bands at 6 k-points) on 4 vCPUs (AMD EPYC), summing to 38 s.", "Together these used 3.8 vCPU-minutes."]}}